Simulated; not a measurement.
{"formula": "Tl2Cu2SnS4", "space_group": "Ibam", "property": "the gap's shift by zero-point motion and by warming, and its slope", "method": {"name": "the gap with temperature, starting from the crystal as relaxed in r²SCAN", "program": "VASP 6.6.1; our DFT code; the learned potential PET-OMAD", "settings": {"functional": "r2SCAN"}, "run_in": "r²SCAN", "in_general": "Second-order perturbation theory (Allen, Heine and Cardona, non-adiabatic) shifts the ground state's band edges by PBEsol's or r²SCAN's harmonic phonons, corrected for long polar waves. Thermal expansion comes from a learned potential, which relaxes the crystal itself, and its effect from the ground state's method. Anharmonicity, spin–orbit coupling and excitons are omitted. PBE's zero-point shifts mostly lie within 25% of measured ones (Miglio and others, 2020), and slopes are usually too gentle. A run that names no functional takes r²SCAN where the tool allows that for the crystal, and otherwise PBEsol. In our tests on 15 crystals, r²SCAN's zero-point shifts were 40% over measured ones at the median. PBEsol's shifts are ABINIT's or Quantum ESPRESSO 7.5's, with our own pseudopotentials. r²SCAN's are VASP's, from displaced supercells. Our scripts join the sums and work out α, the expansion, supercells' force constants and, outside ABINIT, the longest waves."}, "structure": {"cell": {"a": 5.29, "b": 11.503, "c": 13.614}, "sites": [["Tl", "8j", 0.2364, 0.3789, 0], ["Cu", "8g", 0, 0.2748, 0.25], ["Sn", "4a", 0, 0, 0.25], ["S", "16k", 0.2328, 0.1308, 0.1448]], "relaxed_in": "r²SCAN", "starting_structure": "a measured one from the Crystallography Open Database"}, "values": {"zero-point_shift_of_the_gap_with_r²SCAN's_phonons_in_meV": null, "shift_of_the_gap_at_300_K_from_the_static_crystal's_with_r²SCAN's_phonons_in_meV": null, "change_of_the_gap_with_temperature_near_300_K_with_r²SCAN's_phonons_in_meV/K": null, "change_of_the_gap_with_temperature_near_300_K_at_a_fixed_lattice_with_r²SCAN's_phonons_in_meV/K": 0.105, "zero-point_shift_of_the_gap_at_a_fixed_lattice_with_r²SCAN's_phonons_in_meV": -76, "shift_of_the_gap_at_300_K_at_a_fixed_lattice_with_r²SCAN's_phonons_in_meV": -25, "band_gap_at_300_K_with_r²SCAN's_phonons_in_eV": null, "Fröhlich_coupling_α_of_the_more_strongly_coupled_carrier_with_r²SCAN's_phonons": 3.4}, "notes_on_the_results": {"notes": ["The gap with temperature, by the non-adiabatic theory of Allen, Heine and Cardona in VASP, with r²SCAN's electrons and harmonic phonons in the ground state's own cell. Between the ground state's band edges this calculation has a gap of 0.44 eV.", "At a fixed lattice, zero-point motion moves the valence edge (at a point near k = (0.35, 0, 0)) by +47 meV and the conduction edge (at Γ) by −28, and so the gap by −76. At 300 K these are +47, +22 and −25 meV.", "For comparison, the long-range field of polar phonons alone would bind a hole by 37 meV (α = 3.4, with ⟨√m⟩² = 0.83 electron masses), and an electron by 25 meV (α = 2.3, with ⟨√m⟩² = 0.37 electron masses). That is Fröhlich's αħω, with ε∞ = 9.3, ε₀ = 95.0 and a mean polar phonon of 11 meV. The Born charges and ε∞ are by perturbation theory in our DFT code, with r²SCAN.", "The phonons' mean energy is 17 meV. The atoms' root mean square displacements along one axis at 0 and 300 K are, in pm: S 6.0 and 14.6; Cu 6.8 and 23.3; Sn 4.2 and 13.0; Tl 5.5 and 23.9.", "The thermal expansion is left out, since in the learned potential PET-OMAD, which relaxes the structure in place of DFT, some modes change so steeply with strain that the approximation fails by 300 K, as it does near a soft mode or in a very anharmonic crystal. Taken at face value it gives a mean linear coefficient of 34.9 × 10⁻⁶/K.", "Without the expansion there are no totals. At a fixed lattice, the gap changes by +0.105 meV/K near 300 K.", "The phonons were calculated in one supercell, of 72 atoms and with one wave vector for its electrons, and interpolated to a mesh of 14×14×14, with a correction for longer polar waves. Halving that mesh moves the shifts at 0 and 300 K by 29 and 20 meV, and the slope by 0.03 meV/K, so they are rough. The sum's broadening, of 20 meV, makes the polar phonons' part of the slope a tenth or two too steep. The valence edge's shift was taken 0.08 Å⁻¹ from it, at the nearest point that the sums' meshes hold, which makes it less sure. A few long sound waves come out imaginary or next to zero from the interpolation, and the imaginary ones are left out. Cu and Tl move so far that anharmonicity, which is left out, probably matters at 300 K. Spin–orbit coupling is left out, which with Tl can change an edge and its shift."]}, "run_times": {"this_calculation": ["Our DFT code, r²SCAN single point (18 atoms, 72 k-points): 25 s on 4 vCPUs (Intel Xeon).", "Our DFT code, r²SCAN DFPT permittivity and Born charges with their ground state (18 atoms, 72 k-points, further k-points of its own for the field's response): 46 s on 16 vCPUs (AMD EPYC).", "The learned potential PET-OMAD, relaxation, and quasi-harmonic phonons in supercells (18-atom unit cell): 3.0 min on 4 vCPUs (AMD EPYC)."]}}